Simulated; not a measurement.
{"formula": "Zr5Bi", "space_group": "Cmmm", "property": "relaxed structure and formation energy", "method": {"name": "r²SCAN", "program": "dft", "known_error": "On alloys and other crystals with few anions or none in our tests, it missed measured formation enthalpies by 0.05 eV per atom and volumes by 1.5% on average. Its competing phases and elements may have used any of our builds. Put on one zero, their energies agreed within 0.13 meV per atom in nine of ten, but about one magnetic run in fifty ended in another state."}, "notes": ["A learned potential took the relaxation's first steps, and DFT finished it. No distortion of lower symmetry was looked for, except any that an order of spins or orbitals brings, so the crystal may be unstable against one.", "The values with spin–orbit coupling rest on a further run, with no atom moved and the spins started along c. All the others leave it out. In our tests on four compounds of Pb, formation energies lay 0.12 eV per atom below measured enthalpies on average without the coupling, and 0.03 below with it.", "The hull is built from a list of measured and predicted phases of these elements, in the same method. Most of those were relaxed by a learned potential and then loosely by DFT, which in a few left the potential's cell as it was.", "In our tests the cohesive energies of 22 transition metals missed by 0.4 eV per atom on average, and a compound carries its elements' errors in proportion.", "Without spin–orbit coupling, which lowers free atoms of Tl, Pb, Bi and Po, the cohesive energy is too high.", "The states at the Fermi level are averaged over about 0.1 eV.", "A label such as Zr1 counts that element's sites, in the structure's order.", "The formation energy is relative to ω-Zr (lower in r²SCAN than its usual form) and rhombohedral Bi.", "Our list of phases has no other structure of this formula, so none was compared."], "caution": "Some of these results are doubtful; see the notes after them.", "values": {"formation_energy_eV_per_atom": -0.162, "energy_above_hull_meV_per_atom": 54, "cohesive_energy_eV_per_atom": 5.28, "band_gap_eV": 0.0, "states_at_fermi_level_per_eV_per_atom": 0.99, "unenhanced_sommerfeld_coefficient_mJ_per_K2_per_mol_of_atoms": 2.33, "density_g_per_cm3": 7.89, "volume_Å3_per_atom": 23.32, "magnetic_order": "ferromagnetic", "kind_of_order_is_decided_in_this_method": true, "net_moment_μB_per_formula_unit": 0.38, "formation_energy_with_spin_orbit_eV_per_atom": -0.142, "band_gap_with_spin_orbit_eV": 0.0, "dimensions_of_bonding": 3, "is_polar": false, "nearest_neighbours_Å": {"Zr–Bi": 3.11, "Zr–Zr": 3.11}, "neighbours": {"Zr1": "4 Bi at 3.11 Å and 8 Zr (4 at 3.28 and 4 at 3.32 Å) [cuboctahedron]", "Zr2": "10 Zr at 3.11 to 3.32 Å and 2 Bi at 3.28 Å [cuboctahedron]", "Zr3": "10 Zr at 3.11 to 3.28 Å and 2 Bi at 3.32 Å [cuboctahedron]", "Bi": "12 Zr (4 at 3.11, 4 at 3.28 and 4 at 3.32 Å) [cuboctahedron]"}, "lowest_mixture_of_other_formulas": [{"formula": "Zr3Bi", "space_group": "I-4", "share_of_atoms": 0.667, "formation_energy_eV_per_atom": -0.324, "structure_is_from": "the Materials Project"}, {"formula": "Zr", "share_of_atoms": 0.333}], "energy_above_that_mixture_meV_per_atom": 54}, "structure": {"cell": {"a": 4.455, "b": 14.46, "c": 4.344}, "sites": [["Zr", "2a", 0, 0, 0], ["Zr", "4i", 0, 0.3296, 0], ["Zr", "4j", 0, 0.17, 0.5], ["Bi", "2c", 0.5, 0, 0.5]], "relaxed_in": "r²SCAN", "before_relaxation": {"source": "a calculated one from the Alexandria database", "space_group": "Cmmm", "cell": {"a": 4.466, "b": 14.455, "c": 4.355}, "sites": [["Zr", "2a", 0, 0, 0], ["Zr", "4i", 0, 0.3291, 0], ["Zr", "4j", 0, 0.1697, 0.5], ["Bi", "2c", 0.5, 0, 0.5]]}}, "notes_on_the_results": {"notes": ["The relaxed crystal is itself among the listed phases, one from Alexandria.", "DFT often gives a metal weak moments that the real one lacks, so this one's may not be real.", "Its states at the Fermi level have no value with spin–orbit coupling, since the ground state and the further runs with it and without it don't all have the same net moment, which may or may not be the coupling's doing."]}, "run_times": {"relaxation_and_ground_state": ["The learned potential PET-MAD, first guess at the structure, which DFT may not use (6 atoms): 14 s on 4 vCPUs (Intel Xeon).", "r²SCAN single point, 9 runs (6 atoms): from 8 s (216 k-points, light settings) to 19 s (216 k-points, spin-polarised, light settings) on 4 vCPUs (AMD EPYC), summing to 2.2 min.", "r²SCAN single point (6 atoms, 672 k-points, spin-polarised): 14 s on 16 vCPUs (AMD EPYC).", "r²SCAN relaxation (6 atoms, 280 k-points, 5 steps): 18 s on 4 vCPUs (AMD EPYC).", "r²SCAN single point with band energies (6 atoms, 672 k-points, bands at 286 k-points, spin-polarised): 20 s on 16 vCPUs (AMD EPYC).", "r²SCAN single point with density of states (6 atoms, 189 k-points, 1,512-point k-mesh for the density of states, spin-polarised): 8 s on 16 vCPUs (AMD EPYC).", "r²SCAN+SOC single point with density of states (6 atoms, 189 k-points, 1,512-point k-mesh for the density of states): 32 s on 16 vCPUs (AMD EPYC).", "Together these used 31 vCPU-minutes."]}}